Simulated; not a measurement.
{"formula": "PdAg5", "space_group": "Cmmm", "property": "relaxed structure and formation energy", "method": {"name": "r²SCAN", "program": "dft", "known_error": "On alloys and other crystals with few anions or none in our tests, it missed measured formation enthalpies by 0.05 eV per atom and volumes by 1.5% on average. Its competing phases and elements may have used any of our builds. Put on one zero, their energies agreed within 0.13 meV per atom in nine of ten, but about one magnetic run in fifty ended in another state."}, "notes": ["A learned potential took the relaxation's first steps, and DFT finished it. No distortion of lower symmetry was looked for, except any that an order of spins or orbitals brings, so the crystal may be unstable against one.", "The hull is built from a list of measured and predicted phases of these elements, in the same method. Most of those were relaxed by a learned potential and then loosely by DFT, which in a few left the potential's cell as it was.", "In our tests the cohesive energies of 22 transition metals missed by 0.4 eV per atom on average, and a compound carries its elements' errors in proportion.", "The states at the Fermi level are averaged over about 0.1 eV.", "A label such as Ag1 counts that element's sites, in the structure's order.", "The formation energy is relative to fcc Pd (ferromagnetic in r²SCAN, unlike the real metal; the moments lower that metal by about 10 meV per Pd atom) and fcc Ag.", "Our list of phases has no other structure of this formula, so none was compared."], "structure": {"cell": {"a": 4.08, "b": 12.121, "c": 4.082}, "sites": [["Pd", "2a", 0, 0, 0], ["Ag", "2c", 0.5, 0, 0.5], ["Ag", "4i", 0, 0.3347, 0], ["Ag", "4j", 0, 0.1646, 0.5]], "relaxed_in": "r²SCAN", "before_relaxation": {"source": "a calculated one from the Alexandria database", "space_group": "Cmmm", "cell": {"a": 4.147, "b": 12.327, "c": 4.085}, "sites": [["Pd", "2a", 0, 0, 0], ["Ag", "2c", 0.5, 0, 0.5], ["Ag", "4i", 0, 0.3348, 0], ["Ag", "4j", 0, 0.1646, 0.5]]}}, "values": {"formation_energy_eV_per_atom": -0.052, "energy_above_hull_meV_per_atom": 0, "cohesive_energy_eV_per_atom": 3.13, "band_gap_eV": 0.0, "states_at_fermi_level_per_eV_per_atom": 0.24, "unenhanced_sommerfeld_coefficient_mJ_per_K2_per_mol_of_atoms": 0.56, "density_g_per_cm3": 10.62, "volume_Å3_per_atom": 16.82, "magnetic_order": "none", "dimensions_of_bonding": 3, "is_polar": false, "nearest_neighbours_Å": {"Ag–Ag": 2.85, "Pd–Ag": 2.85}, "neighbours": {"Pd": "12 Ag (4 at 2.85, 4 at 2.86 and 4 at 2.89 Å) [cuboctahedron]", "Ag1": "8 Ag (4 at 2.85 and 4 at 2.86 Å) and 4 Pd at 2.89 Å [cuboctahedron]", "Ag2": "2 Pd at 2.86 Å and 10 Ag (2 at 2.86, 6 at 2.89 and 2 at 2.90 Å) [cuboctahedron]", "Ag3": "10 Ag at 2.85 to 2.91 Å and 2 Pd at 2.85 Å [cuboctahedron]"}, "lowest_mixture_of_other_formulas": [{"formula": "PdAg7", "space_group": "Fm-3m", "share_of_atoms": 0.667, "formation_energy_eV_per_atom": -0.039, "structure_is_from": "Alexandria"}, {"formula": "PdAg3", "space_group": "P4/mmm", "share_of_atoms": 0.333, "formation_energy_eV_per_atom": -0.075, "structure_is_by_analogy": true}], "energy_above_that_mixture_meV_per_atom": -1}, "notes_on_the_results": {"notes": ["The relaxed crystal is itself among the listed phases, one from Alexandria.", "No lower state came from starting with parallel or opposed spins."]}, "run_times": {"relaxation_and_ground_state": ["The learned potential PET-MAD, first guess at the structure, which DFT may not use (6 atoms): 16 s on 4 vCPUs (AMD EPYC).", "r²SCAN single point, 9 runs: from 5 s (6 atoms, 288 k-points, light settings) to 25 s (6 atoms, 864 k-points) on 4 vCPUs (Intel Xeon), summing to 2.1 min.", "r²SCAN single point (12 atoms, 144 k-points, spin-polarised, light settings): 3 s on one H100 GPU.", "r²SCAN relaxation (6 atoms, 378 k-points, 5 steps): 9 s on 4 vCPUs (AMD EPYC 9R45).", "r²SCAN relaxation (6 atoms, 864 k-points, 4 steps): 9 s on 16 vCPUs (AMD EPYC).", "r²SCAN single point with band energies (6 atoms, 480 k-points, bands at 358 k-points): 13 s on 4 vCPUs (AMD EPYC).", "Together these used 13 vCPU-minutes and 3 s of an H100."]}}